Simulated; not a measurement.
{"formula": "La2FeGaO6", "space_group": "P2_1/c", "property": "infrared spectrum", "method": {"name": "r²SCAN+U (U = 2.5 eV on Fe), from the harmonic vibrations at Γ and the Born charges, with those charges from Berry phases, and with the electronic permittivity in HSE06", "program": "dft", "known_error": "In our tests of r²SCAN on 200 measured infrared and Raman lines of 41 crystals, half of the frequencies were within 1.6% and nine in ten within 7%, soft ones worst, but no intensity was compared with a measurement; none of those tests was on a magnet."}, "notes": ["In our tests HSE06's electronic permittivity was 5% below the measured one in MnO, and 7 to 25% below PBEsol+U's in four oxides.", "By symmetry, the optical modes are 12Ag + 12Bg, seen in Raman spectra alone; and 17Au + 16Bu, seen in infrared spectra alone.", "Only a few kinds of bond are examined in naming a mode's motion, so it may also stretch others.", "The magnetic order has less symmetry than the atoms, and the modes are averaged over its domains, so any splitting that it causes is left out.", "The lines are at their harmonic, transverse frequencies. Stability away from Γ wasn't calculated. Intensities are areas, averaged over directions and for a mole of the formula as it's written. A relative one has the largest as 100, and is null where symmetry forbids the line. Brackets give the direction of the field that is absorbed. Only the main shares of the kinetic energy are given.", "The remaining notes are on the crystal's structure and ground state.", "In our tests on oxides, the gap in r²SCAN with a U missed measured ones by 0.5 eV on average, and was about as often too wide as too narrow.", "r²SCAN+U can choose the wrong magnetic order, or give one to a crystal that really has none."], "caution": "Some of these results are doubtful; see the notes after them.", "structure": {"cell": {"a": 5.545, "b": 5.55, "c": 9.595, "beta": 125.24}, "sites": [["La", "4e", 0.2567, 0.0281, 0.7502], ["Fe", "2a", 0, 0, 0], ["Ga", "2d", 0.5, 0, 0.5], ["O", "4e", 0.178, 0.0131, 0.2522], ["O", "4e", 0.262, 0.7172, 0.0397], ["O", "4e", 0.3224, 0.2211, 0.0398]], "relaxed_in": "r²SCAN+U (U = 2.5 eV on Fe)", "starting_structure": "a calculated one from the Materials Project"}, "values": {"infrared_active_lines": 33, "strongest_line_cm-1": 261, "its_intensity_km_per_mol": 1441, "total_intensity_km_per_mol": 9965, "highest_polar_longitudinal_frequency_cm-1": 655, "lines": [{"frequency_cm-1": 78, "symmetry": "Ag", "relative_intensity": null, "raman_active": true, "kinetic_energy": "La 84%, O 16%"}, {"frequency_cm-1": 84, "symmetry": "Au (∥ b)", "relative_intensity": 0, "raman_active": false, "kinetic_energy": "La 93%"}, {"frequency_cm-1": 104, "symmetry": "Bg", "relative_intensity": null, "raman_active": true, "kinetic_energy": "La 97%"}, {"frequency_cm-1": 110, "symmetry": "Bu (⊥ b)", "relative_intensity": 0, "raman_active": false, "kinetic_energy": "La 85%"}, {"frequency_cm-1": 117, "symmetry": "Au (∥ b)", "relative_intensity": 4, "raman_active": false, "kinetic_energy": "La 79%"}, {"frequency_cm-1": 131, "symmetry": "Bg", "relative_intensity": null, "raman_active": true, "kinetic_energy": "O 86%"}, {"frequency_cm-1": 133, "symmetry": "Ag", "relative_intensity": null, "raman_active": true, "kinetic_energy": "La 66%, O 34%"}, {"frequency_cm-1": 138, "symmetry": "Bg", "relative_intensity": null, "raman_active": true, "kinetic_energy": "La 87%"}, {"frequency_cm-1": 139, "symmetry": "Ag", "relative_intensity": null, "raman_active": true, "kinetic_energy": "La 99%"}, {"frequency_cm-1": 153, "symmetry": "Au (∥ b)", "relative_intensity": 49, "raman_active": false, "kinetic_energy": "La 44%, O 30%, Ga 15%"}, {"frequency_cm-1": 159, "symmetry": "Bg", "relative_intensity": null, "raman_active": true, "kinetic_energy": "O 87%"}, {"frequency_cm-1": 159, "symmetry": "Bu (⊥ b)", "relative_intensity": 43, "raman_active": false, "kinetic_energy": "La 42%, O 29%, Ga 18%"}, {"frequency_cm-1": 165, "symmetry": "Au (∥ b)", "relative_intensity": 0, "raman_active": false, "kinetic_energy": "Ga 43%, Fe 28%, O 23%"}, {"frequency_cm-1": 165, "symmetry": "Bu (⊥ b)", "relative_intensity": 5, "raman_active": false, "kinetic_energy": "Ga 44%, O 25%, Fe 25%"}, {"frequency_cm-1": 167, "symmetry": "Bu (⊥ b)", "relative_intensity": 36, "raman_active": false, "kinetic_energy": "La 36%, O 26%, Ga 21%"}, {"frequency_cm-1": 174, "symmetry": "Bg", "relative_intensity": null, "raman_active": true, "kinetic_energy": "La 79%, O 21%"}, {"frequency_cm-1": 179, "symmetry": "Ag", "relative_intensity": null, "raman_active": true, "kinetic_energy": "O 52%, La 48%"}, {"frequency_cm-1": 194, "symmetry": "Au (∥ b)", "relative_intensity": 0, "raman_active": false, "kinetic_energy": "Ga 63%, Fe 33%"}, {"frequency_cm-1": 238, "symmetry": "Au (∥ b)", "relative_intensity": 6, "raman_active": false, "kinetic_energy": "O 47%, Fe 35%, Ga 17%"}, {"frequency_cm-1": 241, "symmetry": "Bu (⊥ b)", "relative_intensity": 7, "raman_active": false, "kinetic_energy": "O 55%, Fe 26%"}, {"frequency_cm-1": 253, "symmetry": "Au (∥ b)", "relative_intensity": 60, "raman_active": false, "kinetic_energy": "O 66%, Ga 17%, Fe 16%"}, {"frequency_cm-1": 259, "symmetry": "Au (∥ b)", "relative_intensity": 1, "raman_active": false, "kinetic_energy": "O 77%"}, {"frequency_cm-1": 261, "symmetry": "Bu (⊥ b)", "relative_intensity": 100, "raman_active": false, "kinetic_energy": "O 51%, Ga 32%, Fe 16%"}, {"frequency_cm-1": 263, "symmetry": "Bu (⊥ b)", "relative_intensity": 95, "raman_active": false, "kinetic_energy": "O 55%, Ga 29%, Fe 16%"}, {"frequency_cm-1": 267, "symmetry": "Ag", "relative_intensity": null, "raman_active": true, "kinetic_energy": "O 100%"}, {"frequency_cm-1": 281, "symmetry": "Au (∥ b)", "relative_intensity": 69, "raman_active": false, "kinetic_energy": "O 54%, Ga 31%, Fe 16%"}, {"frequency_cm-1": 295, "symmetry": "Ag", "relative_intensity": null, "raman_active": true, "kinetic_energy": "O 98%"}, {"frequency_cm-1": 295, "symmetry": "Bu (⊥ b)", "relative_intensity": 10, "raman_active": false, "kinetic_energy": "O 48%, Fe 28%, Ga 22%"}, {"frequency_cm-1": 299, "symmetry": "Au (∥ b)", "relative_intensity": 0, "raman_active": false, "kinetic_energy": "Fe 34%, O 26%, Ga 24%"}, {"frequency_cm-1": 302, "symmetry": "Bu (⊥ b)", "relative_intensity": 11, "raman_active": false, "kinetic_energy": "Fe 52%, Ga 34%"}, {"frequency_cm-1": 303, "symmetry": "Au (∥ b)", "relative_intensity": 4, "raman_active": false, "kinetic_energy": "Fe 62%, Ga 29%"}, {"frequency_cm-1": 308, "symmetry": "Bu (⊥ b)", "relative_intensity": 49, "raman_active": false, "kinetic_energy": "Fe 39%, O 36%, Ga 24%"}, {"frequency_cm-1": 315, "symmetry": "Au (∥ b)", "relative_intensity": 0, "raman_active": false, "kinetic_energy": "O 89%"}, {"frequency_cm-1": 316, "symmetry": "Ag", "relative_intensity": null, "raman_active": true, "kinetic_energy": "O 99%"}, {"frequency_cm-1": 325, "symmetry": "Bg", "relative_intensity": null, "raman_active": true, "kinetic_energy": "O 94%"}, {"frequency_cm-1": 330, "symmetry": "Bu (⊥ b)", "relative_intensity": 72, "raman_active": false, "kinetic_energy": "O 88%"}, {"frequency_cm-1": 343, "symmetry": "Bu (⊥ b)", "relative_intensity": 0, "raman_active": false, "kinetic_energy": "O 52%, Fe 25%, Ga 17%"}, {"frequency_cm-1": 344, "symmetry": "Bg", "relative_intensity": null, "raman_active": true, "kinetic_energy": "O 98%"}, {"frequency_cm-1": 398, "symmetry": "Au (∥ b)", "relative_intensity": 3, "raman_active": false, "kinetic_energy": "O 76%"}, {"frequency_cm-1": 407, "symmetry": "Bg", "relative_intensity": null, "raman_active": true, "kinetic_energy": "O 99%"}, {"frequency_cm-1": 412, "symmetry": "Ag", "relative_intensity": null, "raman_active": true, "kinetic_energy": "O 100%", "motion": "stretches Fe–O and Ga–O"}, {"frequency_cm-1": 414, "symmetry": "Bu (⊥ b)", "relative_intensity": 0, "raman_active": false, "kinetic_energy": "O 89%"}, {"frequency_cm-1": 415, "symmetry": "Bg", "relative_intensity": null, "raman_active": true, "kinetic_energy": "O 100%", "motion": "stretches Ga–O and Fe–O"}, {"frequency_cm-1": 417, "symmetry": "Ag", "relative_intensity": null, "raman_active": true, "kinetic_energy": "O 100%", "motion": "stretches Fe–O and Ga–O"}, {"frequency_cm-1": 421, "symmetry": "Ag", "relative_intensity": null, "raman_active": true, "kinetic_energy": "O 100%"}, {"frequency_cm-1": 436, "symmetry": "Ag", "relative_intensity": null, "raman_active": true, "kinetic_energy": "O 100%"}, {"frequency_cm-1": 489, "symmetry": "Au (∥ b)", "relative_intensity": 3, "raman_active": false, "kinetic_energy": "O 89%", "motion": "stretches Ga–O"}, {"frequency_cm-1": 497, "symmetry": "Bg", "relative_intensity": null, "raman_active": true, "kinetic_energy": "O 100%"}, {"frequency_cm-1": 527, "symmetry": "Au (∥ b)", "relative_intensity": 4, "raman_active": false, "kinetic_energy": "O 91%", "motion": "stretches Fe–O"}, {"frequency_cm-1": 527, "symmetry": "Bu (⊥ b)", "relative_intensity": 1, "raman_active": false, "kinetic_energy": "O 97%", "motion": "stretches Ga–O and Fe–O"}, {"frequency_cm-1": 539, "symmetry": "Au (∥ b)", "relative_intensity": 21, "raman_active": false, "kinetic_energy": "O 97%", "motion": "stretches Fe–O and Ga–O"}, {"frequency_cm-1": 545, "symmetry": "Bu (⊥ b)", "relative_intensity": 20, "raman_active": false, "kinetic_energy": "O 98%", "motion": "stretches Ga–O and Fe–O"}, {"frequency_cm-1": 549, "symmetry": "Au (∥ b)", "relative_intensity": 0, "raman_active": false, "kinetic_energy": "O 97%", "motion": "stretches Ga–O and Fe–O"}, {"frequency_cm-1": 569, "symmetry": "Bu (⊥ b)", "relative_intensity": 16, "raman_active": false, "kinetic_energy": "O 98%", "motion": "stretches Ga–O and Fe–O"}, {"frequency_cm-1": 608, "symmetry": "Bg", "relative_intensity": null, "raman_active": true, "kinetic_energy": "O 98%", "motion": "stretches Ga–O and Fe–O"}, {"frequency_cm-1": 662, "symmetry": "Bg", "relative_intensity": null, "raman_active": true, "kinetic_energy": "O 100%", "motion": "stretches Ga–O and Fe–O"}, {"frequency_cm-1": 689, "symmetry": "Ag", "relative_intensity": null, "raman_active": true, "kinetic_energy": "O 100%", "motion": "stretches Ga–O and Fe–O"}]}, "ground_state": {"method": "r²SCAN+U", "program": "dft", "energy_above_hull_meV_per_atom": 11, "magnetic_order": "antiferromagnetic"}, "notes_on_the_results": {"notes": ["The second strongest line, at 263 cm⁻¹, is 95% as strong as the strongest, so a small error could make them change places.", "The Born charges, as means over directions and each element's atoms, are 4.28 for La, 3.74 for Fe, 3.67 for Ga and −2.66 for O."]}, "run_times": {"this_property": ["r²SCAN+U finite-difference Γ-point phonons with their ground state (40 atoms, 32 k-points, spin-polarised): 47 min on 16 vCPUs (AMD EPYC).", "r²SCAN+U single point with Berry-phase polarisation, 61 runs (40 atoms, 4×4×4 k-mesh, spin-polarised): 41 s to 1.8 min each on 16 vCPUs, summing to 71 min.", "HSE06 single point (40 atoms, 12 k-points, spin-polarised): 79 s on 16 vCPUs (AMD EPYC).", "HSE06 DFPT permittivity and Born charges with their ground state (40 atoms, 12 k-points, further k-points of its own for the field's response, spin-polarised): 12 min on 32 vCPUs (AMD EPYC).", "Together these used 38 vCPU-hours."]}}